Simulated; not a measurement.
{"series": "Ions by the loss of Cl from GeCl₃₋ₙ(NMe2)ₙ, in the gas", "what_changes": "the number of Cl ligands that NMe2 replaces, n", "about": "These values are gathered from the members' own records, and the series may have further members that aren't given here. A pair of members is compared in the methods that have both. The methods disagree on it if two put it in opposite orders, each by more than any stated margin, and it's otherwise too close to tell if one is within that margin. Signs are counted likewise. A percentage is null where the mean size is within the margin. Agreement between methods doesn't show that they're right.", "quantities": [{"quantity": "the threshold at 0 K of dissociative attachment, with the electron on what is lost, in eV", "methods_and_checks": ["A threshold is the least energy that an electron has to bring for the parts at rest, with no barrier or resonance calculated, and a negative one means that the step gives out energy. Single points in PySCF, in a triple-zeta basis with diffuse functions (quadruple zeta for CCSD(T)), on ωB97X-D3(BJ) structures, with a shared spin–orbit shift and, unless the value is vertical, zero-point energy. A member may never have been made. Each ion has the lowest form that any start reached. Other isomers weren't searched for, and may lie lower. Thresholds of attachment aren't checked against measurements."], "members": [{"member": "e⁻ + GeCl3 → GeCl2 + Cl⁻", "ωB97M-V": -1.7, "PBE0-D3(BJ)": -1.49, "r²SCAN-D4": -1.45, "B2GP-PLYP-D3(BJ)": -1.6, "CCSD(T)": -1.64}, {"member": "e⁻ + GeCl2(NMe2) → GeCl(NMe2) + Cl⁻", "ωB97M-V": -1.64, "PBE0-D3(BJ)": -1.42, "r²SCAN-D4": -1.37, "B2GP-PLYP-D3(BJ)": -1.57, "CCSD(T)": -1.63}, {"member": "e⁻ + GeCl(NMe2)2 → Ge(NMe2)2 + Cl⁻", "ωB97M-V": -1.39, "PBE0-D3(BJ)": -1.18, "r²SCAN-D4": -1.14, "B2GP-PLYP-D3(BJ)": -1.31}], "agreement": {"margin": 0.05, "all methods": {"on_each_member's_sign": {"agree": 3, "disagree": 0}, "on_each_pair's_order": {"agree": 2, "disagree": 0, "too_close_to_tell": 1}}, "PBE0-D3(BJ) against ωB97M-V": {"on_each_member's_sign": {"agree": 3, "disagree": 0}, "on_each_pair's_order": {"agree": 3, "disagree": 0}, "mean_difference": 0.213, "mean_absolute_difference_as_percent_of_the_mean_size": 13.5, "mean_absolute_difference_in_changes_between_members_as_percent_of_their_mean_size": 3.2}, "r²SCAN-D4 against ωB97M-V": {"on_each_member's_sign": {"agree": 3, "disagree": 0}, "on_each_pair's_order": {"agree": 3, "disagree": 0}, "mean_difference": 0.257, "mean_absolute_difference_as_percent_of_the_mean_size": 16.3, "mean_absolute_difference_in_changes_between_members_as_percent_of_their_mean_size": 6.5}, "B2GP-PLYP-D3(BJ) against ωB97M-V": {"on_each_member's_sign": {"agree": 3, "disagree": 0}, "on_each_pair's_order": {"agree": 2, "disagree": 0, "too_close_to_tell": 1}, "mean_difference": 0.0833, "mean_absolute_difference_as_percent_of_the_mean_size": 5.3, "mean_absolute_difference_in_changes_between_members_as_percent_of_their_mean_size": 9.7}, "CCSD(T) against ωB97M-V": {"on_each_member's_sign": {"agree": 2, "disagree": 0}, "on_each_pair's_order": {"agree": 0, "disagree": 0, "too_close_to_tell": 1}, "mean_difference": 0.035, "mean_absolute_difference_as_percent_of_the_mean_size": 2.1, "mean_absolute_difference_in_changes_between_members_as_percent_of_their_mean_size": 83.3}}}, {"quantity": "the threshold at 0 K of dissociative ionisation, in eV", "methods_and_checks": ["A threshold is the least energy that an electron has to bring for the parts at rest, with no barrier or resonance calculated, and a negative one means that the step gives out energy. Single points in PySCF, in a triple-zeta basis with diffuse functions (quadruple zeta for CCSD(T)), on ωB97X-D3(BJ) structures, with a shared spin–orbit shift and, unless the value is vertical, zero-point energy. A member may never have been made. Each ion has the lowest form that any start reached. Other isomers weren't searched for, and may lie lower. The check that follows covers only the members that are marked as within it. On 16 measured thresholds of dissociative ionisation (of halomethanes, three hydrides and three carbonyls), ωB97M-V is off by a mean of 0.25 eV (2.1%), which passes the limit of 3% that was set beforehand, as do its trends."], "members": [{"member": "e⁻ + GeCl3 → GeCl2⁺ + Cl + 2 e⁻", "ωB97M-V": 12.02, "PBE0-D3(BJ)": 12.06, "r²SCAN-D4": 12.12, "B2GP-PLYP-D3(BJ)": 11.99, "CCSD(T)": 12.04}, {"member": "e⁻ + GeCl2(NMe2) → GeCl(NMe2)⁺ + Cl + 2 e⁻", "ωB97M-V": 10.27, "PBE0-D3(BJ)": 10.35, "r²SCAN-D4": 10.42, "B2GP-PLYP-D3(BJ)": 10.35, "CCSD(T)": 10.41}, {"member": "e⁻ + GeCl(NMe2)2 → Ge(NMe2)2⁺ + Cl + 2 e⁻", "ωB97M-V": 9.55, "PBE0-D3(BJ)": 9.55, "r²SCAN-D4": 9.54, "B2GP-PLYP-D3(BJ)": 9.52}], "agreement": {"margin": 0.05, "all methods": {"on_each_member's_sign": {"agree": 3, "disagree": 0}, "on_each_pair's_order": {"agree": 3, "disagree": 0}}, "PBE0-D3(BJ) against ωB97M-V": {"on_each_member's_sign": {"agree": 3, "disagree": 0}, "on_each_pair's_order": {"agree": 3, "disagree": 0}, "mean_difference": 0.04, "mean_absolute_difference_as_percent_of_the_mean_size": 0.4, "mean_absolute_difference_in_changes_between_members_as_percent_of_their_mean_size": 3.2}, "r²SCAN-D4 against ωB97M-V": {"on_each_member's_sign": {"agree": 3, "disagree": 0}, "on_each_pair's_order": {"agree": 3, "disagree": 0}, "mean_difference": 0.08, "mean_absolute_difference_as_percent_of_the_mean_size": 0.8, "mean_absolute_difference_in_changes_between_members_as_percent_of_their_mean_size": 6.5}, "B2GP-PLYP-D3(BJ) against ωB97M-V": {"on_each_member's_sign": {"agree": 3, "disagree": 0}, "on_each_pair's_order": {"agree": 3, "disagree": 0}, "mean_difference": 0.00667, "mean_absolute_difference_as_percent_of_the_mean_size": 0.4, "mean_absolute_difference_in_changes_between_members_as_percent_of_their_mean_size": 4.5}, "CCSD(T) against ωB97M-V": {"on_each_member's_sign": {"agree": 2, "disagree": 0}, "on_each_pair's_order": {"agree": 1, "disagree": 0}, "mean_difference": 0.08, "mean_absolute_difference_as_percent_of_the_mean_size": 0.7, "mean_absolute_difference_in_changes_between_members_as_percent_of_their_mean_size": 6.9}}}, {"quantity": "the threshold at 0 K of dissociative attachment, with the electron on what remains, in eV", "methods_and_checks": ["A threshold is the least energy that an electron has to bring for the parts at rest, with no barrier or resonance calculated, and a negative one means that the step gives out energy. Single points in PySCF, in a triple-zeta basis with diffuse functions (quadruple zeta for CCSD(T)), on ωB97X-D3(BJ) structures, with a shared spin–orbit shift and, unless the value is vertical, zero-point energy. A member may never have been made. Each ion has the lowest form that any start reached. Other isomers weren't searched for, and may lie lower. Thresholds of attachment aren't checked against measurements."], "members": [{"member": "e⁻ + GeCl3 → GeCl2⁻ + Cl", "ωB97M-V": 0.47, "PBE0-D3(BJ)": 0.55, "r²SCAN-D4": 0.6, "B2GP-PLYP-D3(BJ)": 0.49, "CCSD(T)": 0.45}, {"member": "e⁻ + GeCl2(NMe2) → GeCl(NMe2)⁻ + Cl", "ωB97M-V": 1.4, "PBE0-D3(BJ)": 1.52, "r²SCAN-D4": 1.59, "B2GP-PLYP-D3(BJ)": 1.45, "CCSD(T)": 1.37}, {"member": "e⁻ + GeCl(NMe2)2 → Ge(NMe2)2⁻ + Cl", "ωB97M-V": 2.17, "PBE0-D3(BJ)": 2.22, "r²SCAN-D4": 2.25, "B2GP-PLYP-D3(BJ)": 2.2}], "agreement": {"margin": 0.05, "all methods": {"on_each_member's_sign": {"agree": 3, "disagree": 0}, "on_each_pair's_order": {"agree": 3, "disagree": 0}}, "PBE0-D3(BJ) against ωB97M-V": {"on_each_member's_sign": {"agree": 3, "disagree": 0}, "on_each_pair's_order": {"agree": 3, "disagree": 0}, "mean_difference": 0.0833, "mean_absolute_difference_as_percent_of_the_mean_size": 6.2, "mean_absolute_difference_in_changes_between_members_as_percent_of_their_mean_size": 4.1}, "r²SCAN-D4 against ωB97M-V": {"on_each_member's_sign": {"agree": 3, "disagree": 0}, "on_each_pair's_order": {"agree": 3, "disagree": 0}, "mean_difference": 0.133, "mean_absolute_difference_as_percent_of_the_mean_size": 9.9, "mean_absolute_difference_in_changes_between_members_as_percent_of_their_mean_size": 6.5}, "B2GP-PLYP-D3(BJ) against ωB97M-V": {"on_each_member's_sign": {"agree": 3, "disagree": 0}, "on_each_pair's_order": {"agree": 3, "disagree": 0}, "mean_difference": 0.0333, "mean_absolute_difference_as_percent_of_the_mean_size": 2.5, "mean_absolute_difference_in_changes_between_members_as_percent_of_their_mean_size": 1.8}, "CCSD(T) against ωB97M-V": {"on_each_member's_sign": {"agree": 2, "disagree": 0}, "on_each_pair's_order": {"agree": 1, "disagree": 0}, "mean_difference": -0.025, "mean_absolute_difference_as_percent_of_the_mean_size": 2.7, "mean_absolute_difference_in_changes_between_members_as_percent_of_their_mean_size": 1.1}}}]}